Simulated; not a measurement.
{"formula": "CsPdCl3", "space_group": "Ibam", "property": "electric field gradients and quadrupole couplings", "method": {"name": "r²SCAN+rVV10", "program": "dft", "known_error": "In our tests on 74 crystals, 83 quadrupole couplings of various elements lay typically 10% from the measured ones, and within 25% four times in five, though small ones can be far off."}, "notes": ["The gradients are for atoms at rest. Vzz is the tensor's principal value of largest size. A coupling is the size of eQVzz/h, for the isotope's tabulated quadrupole moment Q (Stone, IAEA, INDC(NDS)-0833, 2021). A site's number counts its element's sites in the structure's order.", "The remaining notes are on the crystal's structure and ground state.", "In our tests on compounds of Rh, Ir, Pd, Pt or Au with oxygen or a halogen, the gap in r²SCAN+rVV10 was typically 30 to 50% narrower than HSE06's, which may itself be too wide."], "values": {"sites": {"Cs": {"Vzz_1e21_V_per_m2": 5.64, "asymmetry": 0.55, "isotope": "133Cs", "quadrupole_coupling_size_MHz": 0.468, "highest_NQR_line_MHz": 0.097}, "Pd": {"Vzz_1e21_V_per_m2": null}, "Cl1": {"Vzz_1e21_V_per_m2": -15.5, "asymmetry": 0.27, "Vzz_axis": "along c", "isotope": "35Cl", "quadrupole_coupling_size_MHz": 30.6, "highest_NQR_line_MHz": 15.5}, "Cl2": {"Vzz_1e21_V_per_m2": 19.5, "asymmetry": 0.04, "Vzz_axis": "towards a neighbouring Pd", "isotope": "35Cl", "quadrupole_coupling_size_MHz": 38.5, "highest_NQR_line_MHz": 19.3}, "Cl3": {"Vzz_1e21_V_per_m2": 19.1, "asymmetry": 0.02, "Vzz_axis": "towards a neighbouring Pd", "isotope": "35Cl", "quadrupole_coupling_size_MHz": 37.7, "highest_NQR_line_MHz": 18.9}}}, "structure": {"cell": {"a": 10.597, "b": 13.689, "c": 8.204}, "sites": [["Cs", "8g", 0, 0.1767, 0.25], ["Pd", "8j", 0.1462, 0.4487, 0], ["Cl", "8j", 0.062, 0.6064, 0], ["Cl", "8j", 0.1522, 0.0065, 0], ["Cl", "8j", 0.2215, 0.292, 0]], "relaxed_in": "r²SCAN+rVV10", "starting_structure": "a calculated one from the Materials Project"}, "ground_state": {"method": "r²SCAN+rVV10", "program": "dft", "energy_above_hull_meV_per_atom": 48, "magnetic_order": "none"}, "notes_on_the_results": {"notes": ["In 10²¹ V/m², Vzz comes out as −21.0 (asymmetry 0.04) at Pd. That isn't given as a value, since it's what is left of large parts that cancel, on which our codes have disagreed.", "By Löwdin's projections, Cl1's p orbital along the axis of Vzz holds 1.95 electrons, and the two across it 1.69 each on average; Cl2's p orbital along the axis of Vzz holds 1.58 electrons, and the two across it 1.90 each on average; Cl3's p orbital along the axis of Vzz holds 1.60 electrons, and the two across it 1.89 each on average. These counts move charge from anions to cations, so they compare only between sites with like neighbours, and to about 0.03 electron. In our tests such counts followed large changes of a gradient, but not always those of about 10%.", "The remaining notes are on the crystal's structure and ground state.", "The crystal lies 48 meV per atom above another structure of this formula, one from the Materials Project in space group Pm-3m."]}, "run_times": {"this_property": ["r²SCAN+rVV10 single point with electric field gradients (20 atoms, 72 k-points): 13 s on 16 vCPUs (AMD EPYC).", "r²SCAN+rVV10 single point (20 atoms, 72 k-points): 15 s on 16 vCPUs (AMD EPYC).", "Together these used 7.5 vCPU-minutes."]}}